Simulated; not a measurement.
{"formula": "CdRh2S4", "space_group": "Fd-3m", "property": "electric field gradients and quadrupole couplings", "method": {"name": "r²SCAN", "program": "dft", "known_error": "In our tests on 74 crystals, 83 quadrupole couplings of various elements lay typically 10% from the measured ones, and within 25% four times in five, though small ones can be far off."}, "notes": ["The gradients are for atoms at rest. Vzz is the tensor's principal value of largest size. A coupling is the size of eQVzz/h, for the isotope's tabulated quadrupole moment Q (Stone, IAEA, INDC(NDS)-0833, 2021)."], "structure": {"origin_choice": 2, "cell": {"a": 10.201}, "sites": [["Cd", "8a", 0.125, 0.125, 0.125], ["Rh", "16d", 0.5, 0.5, 0.5], ["S", "32e", 0.2677, 0.2677, 0.2677]], "relaxed_in": "r²SCAN", "starting_structure": "a guess, made by putting other elements into a structure that a learned potential had relaxed, and scaling its cell"}, "values": {"sites": {"Cd": {"Vzz_1e21_V_per_m2": 0.0}, "Rh": {"Vzz_1e21_V_per_m2": -3.6, "asymmetry": 0.0}, "S": {"Vzz_1e21_V_per_m2": 0.27, "asymmetry": 0.0, "Vzz_axis": "along ⟨111⟩ (towards a neighbouring Cd)", "isotope": "33S", "quadrupole_coupling_size_MHz": 0.455, "highest_NQR_line_MHz": 0.227}}}, "ground_state": {"method": "r²SCAN", "program": "dft", "energy_above_hull_meV_per_atom": 0, "magnetic_order": "none"}, "notes_on_the_results": {"notes": ["Among the atoms of S, Vzz lies along 4 different directions.", "By Löwdin's projections, S's p orbital along the axis of Vzz holds 1.59 electrons, and the two across it 1.52 each on average. These counts move charge from anions to cations, so they compare only between sites with like neighbours, and to about 0.03 electron. In our tests an imbalance of under 0.2 electron followed the gradient poorly.", "The remaining notes are on the crystal's structure and ground state.", "At its size, the gap in r²SCAN is typically 20 to 40% too narrow, by our tests, and can be under half the real one."]}, "run_times": {"this_property": ["r²SCAN single point with electric field gradients (14 atoms, 5×5×5 k-mesh): 7 s on 4 vCPUs (AMD EPYC).", "r²SCAN single point (14 atoms, 5×5×5 k-mesh): 7 s on 4 vCPUs (AMD EPYC).", "Together these used 56 vCPU-seconds."]}}